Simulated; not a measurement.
{"formula": "Mg9GaSn2", "space_group": "P4/mmm", "property": "optical response and colour of a metal", "method": {"name": "r²SCAN", "program": "dft", "known_error": "In our tests on 21 metals, its reflectance near 633 nm missed the measured one by 4 percentage points in the median, but by 19 to 28 in copper, TiN and AuAl₂, and in an earlier test by 38 in VN."}, "notes": ["The spectrum is that of independent particles, without local fields or spin–orbit coupling. The free electrons' damping isn't calculated, but taken as 0.1 eV. The transitions between bands are smeared by 0.1 eV, and their lifetimes, which would smooth peaks and dips, are left out.", "A reflectance is a flat surface's at normal incidence, and the colour is that of its mirror reflection in daylight. They and ε are means over polarisations. The film is free-standing and has that mean ε, and the sunlight is AM1.5G. The sphere is far smaller than the wavelength, and a value for a range is a mean over photon energy. The dip is the lowest clear local minimum from 390 to 750 nm, and its place is only rough.", "The lowest plasmon is taken as the first energy at which ε₁ rises through zero with an ε₂ under 2, or under 5 if that zero is sharp. The strongest peak of energy loss can lie far higher. Over 8 eV ε₁ often grazes zero, so the plasmon can be many eV wide, and another zero could have counted. Its energy hasn't been tested against measurement."], "structure": {"cell": {"a": 4.408, "c": 13.295}, "sites": [["Mg", "1a", 0, 0, 0], ["Mg", "2e", 0, 0.5, 0.5], ["Mg", "2g", 0, 0, 0.3303], ["Mg", "4i", 0, 0.5, 0.1585], ["Ga", "1c", 0.5, 0.5, 0], ["Sn", "2h", 0.5, 0.5, 0.3295]], "relaxed_in": "r²SCAN", "starting_structure": "a calculated one from the Alexandria database"}, "values": {"unscreened_plasma_energy_of_free_electrons_eV": 6.61, "least_unscreened_plasma_energy_over_polarisations_eV": 6.33, "polarisation_of_plasmon_and_onset": "none, as they are those of the mean ε", "lowest_plasmon_eV": 12.36, "interband_onset_eV": null, "reflectance_percent": {"450 nm": 75, "550 nm": 78, "633 nm": 75, "650 nm": 74}, "permittivity_at_633_nm": {"ε1": -24, "ε2": 42}, "dip_in_reflectance": {"wavelength_nm": 470, "reflectance_percent": 74}, "interband_ε2": {"0.5 eV": 41, "0.75 eV": 16, "1 eV": 20, "1.25 eV": 48, "1.5 eV": 31, "2 eV": 38, "3 eV": 12, "5 eV": 1.7}, "plasmonic_quality_−ε1/ε2_at_633_nm": 0.58, "colour_CIELAB": {"L*": 90, "a*": -1, "b*": 2, "C*": 2}, "sunlight_absorbed_by_an_opaque_piece_percent": 26, "daylight_through_a_10_nm_film_percent": 12, "width_of_hyperbolic_range_eV": 0.0, "absorption_of_a_small_sphere_in_water_um2_per_um3": {"400 to 700 nm": 7.9, "700 to 1350 nm": 3.7}, "mean_interband_ε2_from_800_to_2500_nm": 29}, "ground_state": {"method": "r²SCAN", "program": "dft", "energy_above_hull_meV_per_atom": 49, "magnetic_order": "none"}, "notes_on_the_results": {"notes": ["The free electrons' plasma energy is 6.61 eV (6.8 across c and 6.3 along c). The mean ε₁ first rises through zero at 1.12 eV, but with an ε₂ of 35 that is too damped to count as a plasmon. The lowest zero that is sharp, or has little loss, is the plasmon at 12.36 eV.", "Up to 8 eV, the mean ε₂ of the transitions between bands has local peaks of 49 at 1.3 eV and 47 at 1.8 eV. It is already over 1 at 0.3 eV, the lowest energy that is looked at, so no onset is given. A clear window, in which it stays under 1 just above the plasmon, is looked for only where the plasmon lies under 5 eV.", "At 633 nm, depending on the polarisation, it reflects 74% across c and 79% along c, a contrast of 5 points.", "Between 0.5 and 5 eV, a small sphere of it in water absorbs with its most prominent peak at 1.04 eV, where its cross-section for each volume is 4.0 μm² per μm³ and ε is −9.9 + 25i for the polarisation that absorbs most. By 5 eV that cross-section has risen further, to 100. The sphere's plasmon needs ε₁ near −3.5 and a small ε₂.", "From 1.57 eV to 1.71 eV, ε₁ is negative for one polarisation and positive for another. But to count as hyperbolic it has to be larger in size than ε₂ in both, and no such range is 0.05 eV wide. Within that stretch it comes nearest at 1.62 eV, where ε is −6.4 + 32i across c and 7.8 + 38i along c."]}, "run_times": {"this_property": ["r²SCAN single point with independent-particle optics (12 atoms, 256 k-points, 128-point k-mesh for the optics, 145 bands, k·p interpolation between the k-points): 2.5 min on 4 vCPUs (AMD EPYC)."]}}